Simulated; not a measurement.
{"formula": "Li5TcN4", "space_group": "Pmmn", "property": "refractive index and optical absorption", "method": {"name": "r²SCAN by independent particles, moved to HSE06's gap, without excitons, local fields, phonons or spin–orbit coupling", "program": "dft", "known_error": "In our tests on 54 crystals with direct gaps over 1.2 eV, it missed the refractive index measured below the gap by 3% on average, while Abbe numbers were about a quarter too high, and absorption near the edge was often only half the measured."}, "notes": ["The onsets share the error of HSE06's gap. In our tests on 150 semiconductors to which it gave 1 to 4 eV, HSE06 missed the measured gap by 0.3 eV on average, and was up to about 1 eV too narrow in ionic ones.", "The remaining notes are on the crystal's structure and ground state.", "The gap in r²SCAN is typically 20 to 30% too narrow, by our tests."], "structure": {"origin_choice": 2, "cell": {"a": 6.568, "b": 6.653, "c": 4.857}, "sites": [["Li", "2a", 0.25, 0.25, 0.1967], ["Li", "8g", 0.0116, 0.5504, 0.2551], ["Tc", "2b", 0.25, 0.75, 0.7774], ["N", "4e", 0.25, 0.522, 0.9803], ["N", "4f", 0.5205, 0.25, 0.4256]], "relaxed_in": "r²SCAN", "starting_structure": "a guess, made by putting other elements into another crystal's structure, and relaxing or resizing it with learned potentials"}, "values": {"refractive_index_at_long_wavelengths": 2.32, "electronic_permittivity": 5.38, "refractive_index_at_589_nm": 2.46, "refractive_index_at_589_nm_by_polarisation": {"along a": 2.47, "along b": 2.52, "along c": 2.37}, "birefringence_at_long_wavelengths": 0.129, "birefringence_at_589_nm": 0.152, "abbe_number": 12, "onset_of_direct_absorption_at_1_per_μm_eV": 3.6, "onset_above_band_gap_eV": 0.26, "onset_of_direct_absorption_at_10_per_μm_eV": 3.77, "direct_absorption_at_589_nm_per_μm": 0, "efficiency_of_an_ideal_solar_cell_0.5_μm_thick_by_direct_absorption_percent": 0.9}, "ground_state": {"method": "r²SCAN", "program": "dft", "energy_above_hull_meV_per_atom": 0, "magnetic_order": "none"}, "notes_on_the_results": {"notes": ["Every transition is moved up by 0.73 eV, which makes the least direct gap 3.34 eV, as in HSE06. That is also its band gap.", "The transition across r²SCAN's least direct gap, at Γ, is forbidden or nearly so: its Kane energy 2|p|²/m is under 0.01 eV. The first transition at that point whose mean Kane energy is 1 eV or more lies 0.45 eV higher.", "Some polarisation reaches 1 per μm at 3.58 eV, and at 3.70 eV all of them do, a spread of 0.12 eV. By axis, it is first reached at 3.70 eV along a, 3.58 eV along b and 3.60 eV along c.", "Up to 10 eV, the mean ε₂, smoothed by 0.1 eV, has peaks of 11 at 4.2 eV, 7.1 at 5.9 eV and 8.9 at 7.5 eV."]}, "run_times": {"this_property": ["HSE06 single point with band energies (20 atoms, 54 k-points, bands at 7 k-points): 15 s on 16 vCPUs (AMD EPYC).", "r²SCAN single point with independent-particle optics (20 atoms, 72 k-points, 36-point k-mesh for the optics, 111 bands, k·p interpolation between the k-points): 56 s on 4 vCPUs (Intel Xeon).", "r²SCAN single point with independent-particle optics (20 atoms, 72 k-points, 1 k-point for the optics, 40 empty bands): 18 s on 4 vCPUs (Intel Xeon).", "Together these used 8.9 vCPU-minutes."]}}